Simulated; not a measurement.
{"formula": "NbFeNi2", "space_group": "I4/mmm", "property": "optical response and colour of a metal", "method": {"name": "r²SCAN", "program": "dft", "known_error": "In our tests on 21 metals, its reflectance near 633 nm missed the measured one by 4 percentage points in the median, but by 19 to 28 in copper, TiN and AuAl₂, and in an earlier test by 38 in VN."}, "notes": ["The spectrum is that of independent particles, without local fields or spin–orbit coupling. The free electrons' damping isn't calculated, but taken as 0.1 eV. The transitions between bands are smeared by 0.1 eV, and their lifetimes, which would smooth peaks and dips, are left out.", "A reflectance is a flat surface's at normal incidence, and the colour is that of its mirror reflection in daylight. They and ε are means over polarisations. The film is free-standing and has that mean ε, and the sunlight is AM1.5G. The sphere is far smaller than the wavelength, and a value for a range is a mean over photon energy.", "These are the figures of the magnetic order that is given, and can change much with that order. The plasma energy and colour can be far off if the moments are false.", "The lowest plasmon is taken as the first energy at which ε₁ rises through zero with an ε₂ under 2, or under 5 if that zero is sharp. The strongest peak of energy loss can lie far higher. Over 8 eV ε₁ often grazes zero, so the plasmon can be many eV wide, and another zero could have counted. Its energy hasn't been tested against measurement.", "The remaining notes are on the crystal's structure and ground state.", "r²SCAN puts the magnetic metals Cr, Fe and Co too low in energy beside many of their compounds, so one that has been made can seem unstable, most of all where that element is among its competing phases.", "r²SCAN can give a metal moments that are too large, or that the real one lacks, and can choose the wrong order."], "values": {"unscreened_plasma_energy_of_free_electrons_eV": 4.54, "least_unscreened_plasma_energy_over_polarisations_eV": 3.94, "polarisation_of_plasmon_and_onset": "across c", "lowest_plasmon_eV": 15.37, "interband_onset_eV": null, "reflectance_percent": {"450 nm": 58, "550 nm": 57, "633 nm": 55, "650 nm": 55}, "permittivity_at_633_nm": {"ε1": 11, "ε2": 28}, "interband_ε2": {"0.5 eV": 39, "0.75 eV": 37, "1 eV": 28, "1.25 eV": 30, "1.5 eV": 31, "2 eV": 29, "3 eV": 24, "5 eV": 9.4}, "colour_CIELAB": {"L*": 80, "a*": -1, "b*": 0, "C*": 1}, "sunlight_absorbed_by_an_opaque_piece_percent": 42, "daylight_through_a_10_nm_film_percent": 14, "width_of_hyperbolic_range_eV": 0.0, "absorption_of_a_small_sphere_in_water_um2_per_um3": {"400 to 700 nm": 8.7, "700 to 1350 nm": 3.9}, "mean_interband_ε2_from_800_to_2500_nm": 33}, "structure": {"cell": {"a": 3.651, "c": 7.463}, "sites": [["Nb", "2a", 0, 0, 0], ["Fe", "2b", 0, 0, 0.5], ["Ni", "4d", 0, 0.5, 0.25]], "relaxed_in": "r²SCAN", "starting_structure": "a calculated one from the Alexandria database"}, "ground_state": {"method": "r²SCAN", "program": "dft", "energy_above_hull_meV_per_atom": 70, "magnetic_order": "ferromagnetic"}, "notes_on_the_results": {"notes": ["The free electrons' plasma energy is 4.54 eV (4.8 across c and 3.9 along c). The plasmon is given for light polarised across c, where the crystal conducts best. That polarisation's ε₁ first rises through zero at 0.98 eV, but with an ε₂ of 34 that is too damped to count as a plasmon. The lowest zero that is sharp, or has little loss, is the plasmon at 15.37 eV.", "Up to 8 eV, the mean ε₂ of the transitions between bands has a local peak of 42 at 0.6 eV. For light polarised across c, the ε₂ of the transitions between bands is already over 1 at 0.3 eV, the lowest energy that is looked at, so no onset is given. A clear window, in which it stays under 1 just above the plasmon, is looked for only where the plasmon lies under 5 eV.", "The absorption of a small sphere of it in water has no strong, clear peak between 0.5 and 5 eV, but rises to 46 μm² per μm³ by 5 eV. The sphere's plasmon needs ε₁ near −3.5 and a small ε₂.", "From 2.44 eV to 3.30 eV, ε₁ is negative for one polarisation and positive for another, and that is the widest of several such stretches. But to count as hyperbolic it has to be larger in size than ε₂ in both, and no such range is 0.05 eV wide. Within that stretch it comes nearest at 2.84 eV, where ε is −3.4 + 25i across c and 7.3 + 26i along c."]}, "run_times": {"this_property": ["r²SCAN single point with independent-particle optics (4 atoms, 4,500 k-points, 2,250-point k-mesh for the optics, 71 bands, k·p interpolation between the k-points, spin-polarised): 1.7 min on 4 vCPUs (AMD EPYC)."]}}